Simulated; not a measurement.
{"formula": "Ag2Zn2Al3", "space_group": "P2_1/c", "property": "relaxed structure and formation energy", "method": {"name": "r²SCAN", "program": "dft", "known_error": "On alloys and other crystals with few anions or none in our tests, it missed measured formation enthalpies by 0.05 eV per atom and volumes by 1.5% on average. Its competing phases and elements may have used any of our builds. Put on one zero, their energies agreed within 0.13 meV per atom in nine of ten, but about one magnetic run in fifty ended in another state."}, "notes": ["The hull is built from a list of measured and predicted phases of these elements, in the same method. Most of those were relaxed by a learned potential and then loosely by DFT, which in a few left the potential's cell as it was.", "In our tests the cohesive energies of 22 transition metals missed by 0.4 eV per atom on average, and a compound carries its elements' errors in proportion.", "The states at the Fermi level are averaged over about 0.1 eV.", "A label such as Al1 counts that element's sites, in the structure's order.", "The formation energy is relative to fcc Ag, hcp Zn and fcc Al.", "Our list of phases has no other structure of this formula, so none was compared."], "values": {"formation_energy_eV_per_atom": 0.072, "energy_above_hull_meV_per_atom": 105, "cohesive_energy_eV_per_atom": 2.71, "band_gap_eV": 0.0, "states_at_fermi_level_per_eV_per_atom": 0.3, "unenhanced_sommerfeld_coefficient_mJ_per_K2_per_mol_of_atoms": 0.71, "density_g_per_cm3": 6.04, "volume_Å3_per_atom": 16.79, "magnetic_order": "none", "dimensions_of_bonding": 3, "is_polar": false, "nearest_neighbours_Å": {"Zn–Al": 2.65, "Ag–Al": 2.68}, "neighbours": {"Ag": "4 Al at 2.68 to 2.83 Å, 4 Zn (2 at 2.76, 1 at 2.78 and 1 at 2.86 Å) and 2 Ag at 2.98 Å", "Zn": "5 Al at 2.65 to 2.85 Å, 2 Zn at 2.72 Å and 4 Ag (2 at 2.76, 1 at 2.78 and 1 at 2.86 Å)", "Al1": "4 Zn (2 at 2.65 and 2 at 2.83 Å), 4 Al (2 at 2.75 and 2 at 2.76 Å) and 2 Ag at 2.76 Å", "Al2": "3 Zn (1 at 2.67, 1 at 2.74 and 1 at 2.85 Å), 3 Ag (1 at 2.68, 1 at 2.69 and 1 at 2.83 Å) and 4 Al at 2.72 to 2.91 Å"}, "lowest_mixture_of_other_formulas": [{"formula": "AgZn2", "space_group": "Fd-3m", "share_of_atoms": 0.429, "formation_energy_eV_per_atom": -0.048, "structure_is_by_analogy": true}, {"formula": "AgAl", "space_group": "Pmmn", "share_of_atoms": 0.286, "formation_energy_eV_per_atom": -0.043, "structure_is_from": "Alexandria"}, {"formula": "Al", "share_of_atoms": 0.286}], "energy_above_that_mixture_meV_per_atom": 105}, "structure": {"cell": {"a": 5.303, "b": 4.685, "c": 9.465, "beta": 90.81}, "sites": [["Ag", "4e", 0.3851, 0.1869, 0.1766], ["Zn", "4e", 0.1226, 0.6896, 0.2249], ["Al", "2a", 0, 0, 0], ["Al", "4e", 0.2579, 0.5013, 0.9503]], "relaxed_in": "r²SCAN", "before_relaxation": {"source": "a calculated one from the Alexandria database", "space_group": "P2_1/c", "cell": {"a": 5.472, "b": 4.623, "c": 9.585, "beta": 91.4}, "sites": [["Ag", "4e", 0.3921, 0.1706, 0.1709], ["Zn", "4e", 0.1228, 0.6749, 0.2261], ["Al", "2a", 0, 0, 0], ["Al", "4e", 0.2608, 0.5009, 0.9494]]}}, "notes_on_the_results": {"notes": ["DFT reaches this structure both by itself and after a learned potential has taken the relaxation's first steps. No distortion of lower symmetry was looked for, except any that an order of spins or orbitals brings, so the crystal may be unstable against one.", "No lower state came from starting with parallel spins."]}, "run_times": {"relaxation_and_ground_state": ["The learned potential PET-MAD, first guess at the structure, which DFT may not use (14 atoms): 15 s on 4 vCPUs (AMD EPYC).", "r²SCAN single point, 3 runs (14 atoms): from 16 s (48 k-points, spin-polarised) to 24 s (144 k-points, light settings) on 4 vCPUs, summing to 56 s.", "r²SCAN single point, 3 runs (14 atoms): from 13 s (144 k-points, spin-polarised, light settings) to 17 s (392 k-points) on 16 vCPUs (Intel Xeon), summing to 45 s.", "r²SCAN relaxation, 3 runs (14 atoms): from 5 s (60 k-points, 5 steps) to 28 s (392 k-points, 5 steps) on 16 vCPUs, summing to 55 s.", "r²SCAN single point with band energies (14 atoms, 180 k-points, bands at 289 k-points): 18 s on 16 vCPUs (Intel Xeon).", "Together these used 36 vCPU-minutes."]}}